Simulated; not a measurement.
{"formula": "Ta2Ni3S8", "space_group": "Pbam", "property": "point defect", "of": {"defect": "W on Ta's site"}, "method": {"name": "HSE06 supercell at one k-point, with the atoms held where r²SCAN left them after a search in PBEsol, and corrected for its size", "program": "VASP 6.6.1, with our DFT code for the band gap and the permittivities, and pydefect 0.10.1 for the correction"}, "notes": ["Charges from +1 to −1 were calculated, in a supercell of 78 atoms whose images lie 10.0 Å apart. There, at one mean-value k-point, away from Γ, VASP relaxed ten defect structures with PBEsol, and then, with r²SCAN, the best at each charge that the defect held. A relaxation stops, often at its first step in the second functional, once it is predicted to gain under 4 meV more in the first or 8 meV in the second, and that gain is counted. One that runs out of steps may have up to 50 meV left. The size correction (after Kumagai and Oba) uses a static permittivity of 12.1 to 17.7 by axis.", "Only the nearest neighbours are listed, so longer bonds may be left out.", "Spin–orbit coupling is left out, though it is strong in the 5d shell of W, so any level or spin that involves that shell is less sure."], "values": {"host_band_gap_eV": 1.09, "stable_charges": [1, 0], "further_charges_may_be_stable": true, "transition_levels": [{"charges": "+1/0", "above_valence_band_eV": 0.82, "below_conduction_band_eV": 0.27}]}, "structure": {"cell": {"a": 10.36, "b": 14.264, "c": 3.327}, "sites": [["Ni", "2a", 0, 0, 0], ["Ni", "4g", 0.1484, 0.2681, 0], ["Ta", "4h", 0.1888, 0.8742, 0.5], ["S", "4g", 0.015, 0.8455, 0], ["S", "4g", 0.2122, -0.0002, 0], ["S", "4h", 0.0788, 0.3604, 0.5], ["S", "4h", 0.2321, 0.7086, 0.5]], "relaxed_in": "r²SCAN", "starting_structure": "a measured one from the Crystallography Open Database"}, "ground_state": {"method": "r²SCAN", "program": "our DFT code", "energy_above_hull_meV_per_atom": 0, "magnetic_order": "none"}, "notes_on_the_results": {"notes": ["VASP then ran HSE06 on three of the defect's structures and on the perfect cell, with the atoms held. Those are the states that were stable in r²SCAN or might become so, with any other spin that lay lowest in PBEsol but that neither of the two could hold, and the hybrid hasn't tested any other charge. The valence-band top is the perfect cell's highest level, moved by r²SCAN's step from its k-point to the true top, and the gap of 1.1 eV is HSE06's by our DFT code. These values leave out spin–orbit coupling, which hardly changes the ground state's gap.", "As the Fermi level rises through the gap, the defect's charge goes from +1 to 0. (+1/0) lies 0.82 eV above the valence-band top and 0.27 eV below the conduction-band bottom. No negative state was found to be stable in the gap (though the crossing (0/−1) lies only 0.25 eV inside the conduction band).", "Counting from the valence-band top, the study from r²SCAN's energies, in the same gap, has (+1/0) at 0.97 eV.", "At a charge of +1, it has 6 S at 2.36 to 2.44 Å and 2 Ni at 2.79 Å, where Ta had 6 S at 2.41 to 2.49 Å and 2 Ni at 2.81 Å. At a charge of 0, with one unpaired electron and 47% of the atoms' spin on one W, it has 6 S at 2.37 to 2.43 Å and 2 Ni at 2.83 Å, where Ta had 6 S at 2.41 to 2.49 Å and 2 Ni at 2.81 Å.", "Where W has a partly filled d or f shell, its levels are less sure, since its structures and spins come from semilocal functionals, and a hybrid too can misplace such a shell. This method has missed carriers that trap themselves on low-spin Co in its oxides, so it may miss one on Ni here, and a level near a band edge may in truth be deeper. At a charge of −1 the extra electrons spread widely from each of the search's usual starting structures that settled in PBEsol, whose conduction band lies too low. So four distorted starting structures were relaxed again at a k-point where that band lies 0.37 eV higher. None gave a settled structure with those electrons localised in the gap. A DX centre isn't ruled out.", "The remaining notes are on the crystal's structure and ground state.", "At its size, the gap in r²SCAN is typically 20 to 40% too narrow, by our tests, and can be under half the real one."], "on_the_method": {"known_error": "Twenty donors' levels were 0.13 eV from measured ones on average, but the eight deeper than 0.1 eV were 0.3 off and the worst 1.2."}}, "run_times": {"this_property": ["Our DFT code, HSE06 single point with band energies (26 atoms, 32 k-points, bands at 6 k-points): 5.5 min on 32 vCPUs (AMD EPYC).", "Our DFT code, HSE06 single point (26 atoms, 32 k-points): 3.2 min on 32 vCPUs (AMD EPYC).", "Our DFT code, r²SCAN single point with band energies (26 atoms, 40 k-points, bands at 4 k-points): 34 s on 4 vCPUs (AMD EPYC).", "Our DFT code, r²SCAN DFPT Γ-point phonons, permittivity and Born charges with their ground state (26 atoms, 60 k-points, 144-point k-mesh for the density and further k-points of its own for the field's response): 17 s on one H100 GPU.", "pydefect, finite-size charge corrections, 13 runs: 2 to 3 s each on 4 vCPUs, summing to 35 s.", "Its runs, timed or not, include those on the perfect crystal, and the semilocal search for the defect's structures."]}}